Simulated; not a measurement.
{"material": "amorphous Sb₅₅Ge₁₃Te₃₂", "family": "selector and phase-change alloys", "design": {"base": "Sb", "second": "Te", "second_percent": 32, "third": "Ge", "third_percent": 13, "fourth": null, "fourth_percent": 0}, "nominal_atomic_percent": {"Ge": 13.0, "Sb": 55.0, "Te": 32.0}, "method": "One cell of this glass, which learned potentials quenched from the melt and DFT then relaxed. One cell's values scatter about the glass's. The melts were cooled under a load, which was chosen to bring six trial glasses near their measured densities. So fast a quench leaves more disorder than a real glass has, and the composition may really crystallise or unmix. The cells were relaxed in r²SCAN+rVV10 at one k-point, without spin, first by VASP and then more tightly by our DFT code, which moved this cell's atoms by up to 0.06 Å. The density, the neighbours, the spectrum and HSE06's levels are our DFT code's, of the cells as it left them. The moduli, the formation energy and any dielectric constant are VASP's, of the cells as VASP had left them. A cell counts as relaxed if no force is over 0.15 eV/Å. A learned potential proposes how the ions follow a strain or a field, and directions in which it slides are pinned. That can leave one cell's modulus a fifth too high. The moduli are Voigt's averages, an upper bound. Neighbours are counted within 0.4 Å of the sum of their covalent radii but not across four-membered rings, and their means are over the atoms. The mean bond length averages each kind of bond's median. The formation energy is from the elements' crystals and molecules, whose runs had their own cutoff and k-meshes, with no correction. The electrons' responses are plain r²SCAN's. The spectrum is our DFT code's, of independent electrons on a 2×2×2 mesh, with the empty bands raised by HSE06's shift. Tauc's line is fitted where α is 100,000 to 400,000 per cm. The index is at 1550 nm, from that spectrum alone. The index leaves out the defects' absorption, below the Tauc gap or under 0.25 eV in r²SCAN. A nearly gapless cell's index can be a fifth from the others'. In plain r²SCAN this cell's gap is 0.33 eV at Γ, but 0.07 eV on the spectrum's mesh, so a gap at Γ overstates its band gap.", "check_against_measurements": {"summary": "Against measurements on chalcogenide films and glasses, this method's mean error, and its root-mean-square error in a change, were: density 3% low and 4% (32 cases, and 1 with no value); Young's modulus 14% low and 20% (32 cases); index 7% high and 11% (18 cases); dielectric constant κ 4% high and 24% (8 cases, and 2 with no value); Tauc gap 22% low and 29% (27 cases). Over amorphous materials of all sorts, they were 1% high and 2% for 50 bond lengths, and 1% high and 13% for 53 coordination numbers. Between like materials the Tauc gap did no better than predicting no change. There were too few cases to judge dielectric constant κ. No formation energy or thermal conductivity was compared. The check didn't have our DFT code's relaxation, spectra and levels, so the errors with those are untested.", "properties": {"density": {"bar": "met", "least_change_taken_as_resolved": "10%"}, "Young's modulus": {"bar": "missed, with an error in a change of 20%, against a bar of 13% and 44% for predicting no change", "least_change_taken_as_resolved": "22%"}, "refractive index": {"bar": "missed, with an error in a change of 11%, against a bar of 3.5% and 22% for predicting no change", "least_change_taken_as_resolved": "13%"}, "mean bond length": {"bar": "missed, with an error in a change of 2.7% among films, against a bar of 2% and 22% for predicting no change", "least_change_taken_as_resolved": "4%"}, "mean coordination number": {"bar": "missed, with an error in a change of 13% (15% among films), against a bar of 10% and 69% for predicting no change", "least_change_taken_as_resolved": "17%"}}, "failed": {"Tauc gap, between like materials": "an error in a change of 29%, against a bar of 9% and 24% for predicting no change"}}, "atoms_in_the_cell": {"Ge": 13, "Sb": 56, "Te": 33}, "density_g_per_cm3": 5.945, "youngs_modulus_gpa": null, "mean_coordination": 2.941, "mean_bond_length_angstrom": 2.829, "formation_energy_ev_per_atom": 0.078, "refractive_index": 5.364, "tauc_gap_ev": 0.442, "bulk_modulus_gpa": null, "shear_modulus_gpa": null, "hse06_gap_between_levels_at_gamma_ev": 0.433, "failures": ["It gave no response to a field. As VASP had left it, its gap in r²SCAN is under 0.25 eV, which is too narrow for a finite field."], "structure_from_the_learned_potential": {"cubic_cell_side_angstrom": 14.724, "positions_angstrom": {"Ge": [[14.482, 8.466, 14.072], [10.252, 11.621, 6.455], [13.788, 7.179, 7.313], [1.755, 12.026, 5.366], [5.271, 10.226, 10.497], [0.069, 2.695, 5.603], [1.827, 7.179, 13.929], [6.082, 2.943, 5.014], [7.82, 13.95, 9.739], [6.814, 12.396, 13.347], [8.865, 5.08, 11.463], [4.274, 8.513, 2.023], [12.366, 8.813, 8.516]], "Sb": [[6.019, 8.835, 6.583], [6.966, 1.844, 9.755], [2.701, 5.892, 7.046], [10.569, 5.55, 9.446], [3.23, 11.653, 11.518], [4.324, 3.962, 1.181], [7.095, 9.648, 12.325], [1.678, 4.582, 4.684], [9.0, 13.483, 3.07], [10.73, 8.076, 0.269], [7.039, 3.222, 2.567], [12.616, 11.798, 5.249], [8.827, 11.931, 0.55], [7.364, 6.166, 2.919], [1.209, 0.457, 6.522], [8.536, 6.817, 13.533], [11.577, 14.234, 4.194], [8.872, 13.655, 12.126], [13.938, 10.229, 12.146], [12.949, 4.918, 1.42], [10.882, 12.015, 10.861], [14.694, 13.721, 10.393], [12.916, 14.427, 1.646], [8.901, 3.253, 8.175], [11.373, 10.345, 3.093], [10.988, 10.663, 13.697], [8.045, 7.503, 8.363], [0.682, 6.067, 9.082], [3.502, 2.363, 5.106], [8.779, 9.879, 10.041], [14.478, 3.352, 9.083], [0.294, 9.449, 1.75], [8.705, 2.39, 12.08], [12.987, 11.614, 0.774], [5.111, 11.973, 3.335], [8.775, 9.242, 3.932], [0.757, 3.472, 1.18], [5.254, 3.238, 13.264], [13.01, 7.995, 3.245], [3.473, 4.768, 11.536], [4.164, 7.38, 12.64], [3.154, 0.839, 8.714], [12.588, 3.147, 6.956], [3.931, 0.676, 13.52], [9.86, 3.121, 3.692], [1.794, 9.683, 8.238], [4.315, 8.286, 8.868], [12.744, 6.532, 13.704], [7.953, 11.753, 5.097], [12.485, 3.977, 11.039], [11.811, 3.047, 14.242], [3.21, 12.771, 1.279], [10.909, 1.703, 10.303], [6.233, 0.17, 2.709], [6.81, 4.784, 6.804], [9.695, 1.465, 6.069]], "Te": [[4.084, 13.411, 5.487], [2.648, 12.389, 8.787], [10.321, 8.986, 6.849], [1.601, 9.042, 11.003], [1.999, 6.946, 1.836], [6.593, 0.31, 14.659], [6.611, 11.71, 8.717], [3.304, 9.912, 4.47], [5.143, 6.676, 4.79], [0.917, 12.887, 2.937], [3.47, 10.23, 14.72], [13.46, 11.118, 8.57], [9.424, 4.942, 0.733], [4.067, 3.62, 8.076], [5.06, 13.998, 11.345], [12.407, 5.665, 5.758], [10.164, 13.513, 8.374], [3.454, 1.316, 2.344], [0.31, 12.448, 13.522], [9.082, 5.533, 5.09], [6.6, 5.843, 10.39], [6.94, 0.654, 5.989], [13.53, 0.013, 7.961], [11.329, 8.156, 10.833], [14.375, 1.559, 14.055], [10.443, 0.936, 0.869], [1.05, 4.831, 13.045], [1.626, 1.292, 11.072], [7.503, 9.655, 1.442], [0.121, 8.638, 5.414], [5.598, 6.581, 0.233], [12.369, 14.511, 11.957], [13.75, 2.227, 3.264]]}}, "structure_relaxed_by_dft": {"cubic_cell_side_angstrom": 14.954, "positions_angstrom": {"Ge": [[14.725, 8.547, 14.276], [10.32, 11.817, 6.536], [13.933, 7.381, 7.227], [1.864, 12.103, 5.526], [5.468, 10.474, 10.66], [0.029, 2.621, 5.663], [1.851, 7.235, 14.294], [6.171, 2.977, 5.239], [7.973, 14.146, 9.958], [7.108, 12.399, 13.616], [9.105, 5.136, 11.606], [4.166, 8.586, 2.168], [12.538, 9.015, 8.502]], "Sb": [[6.244, 8.908, 6.739], [7.172, 1.834, 9.891], [2.691, 5.828, 7.221], [10.9, 5.581, 9.634], [3.446, 11.929, 11.725], [4.304, 4.129, 1.122], [7.328, 9.805, 12.423], [1.735, 4.529, 4.828], [8.925, 13.632, 2.962], [10.918, 8.156, 0.121], [7.042, 3.291, 2.725], [12.682, 12.103, 5.325], [9.074, 11.912, 0.542], [7.5, 6.259, 3.125], [1.089, 0.317, 6.639], [8.727, 6.782, 13.748], [11.45, 14.37, 4.084], [8.984, 13.853, 12.363], [14.121, 10.258, 12.329], [13.072, 5.018, 1.265], [10.991, 12.257, 11.067], [14.897, 14.0, 10.618], [13.103, 14.782, 1.722], [9.152, 3.21, 8.332], [11.551, 10.593, 3.14], [11.423, 10.717, 13.767], [8.14, 7.554, 8.588], [0.552, 6.277, 9.066], [3.56, 2.298, 5.238], [8.907, 10.06, 10.096], [14.625, 3.56, 9.042], [0.177, 9.748, 1.648], [8.945, 2.43, 12.183], [13.158, 11.849, 0.792], [5.105, 12.201, 3.324], [9.003, 9.4, 3.898], [0.68, 3.557, 1.069], [5.322, 3.363, 13.499], [13.239, 8.286, 3.259], [3.603, 5.069, 11.842], [4.238, 7.622, 13.116], [3.018, 1.004, 8.762], [12.709, 3.323, 6.928], [4.086, 0.751, 13.665], [9.831, 3.048, 3.774], [1.975, 9.8, 8.545], [4.515, 8.482, 9.05], [12.957, 6.635, 13.812], [8.069, 11.88, 5.086], [12.787, 3.986, 11.205], [11.893, 3.123, 14.395], [3.089, 12.99, 1.411], [11.172, 1.728, 10.437], [6.147, 0.245, 2.701], [7.115, 4.82, 6.984], [9.756, 1.359, 6.18]], "Te": [[4.166, 13.561, 5.576], [2.78, 12.493, 9.022], [10.444, 9.186, 6.905], [1.899, 9.213, 11.3], [1.902, 7.018, 1.971], [6.655, 0.345, 14.888], [6.765, 11.991, 8.85], [3.425, 10.079, 4.511], [5.367, 6.727, 5.017], [0.87, 13.027, 3.124], [3.573, 10.412, 0.156], [13.58, 11.333, 8.643], [9.61, 4.948, 0.771], [4.036, 3.666, 8.474], [5.084, 14.412, 11.368], [12.996, 5.701, 5.479], [10.287, 13.714, 8.51], [3.446, 1.329, 2.519], [0.25, 12.491, 13.689], [9.327, 5.467, 5.281], [6.765, 6.006, 10.609], [7.017, 0.63, 6.153], [13.702, 0.167, 8.192], [11.562, 8.211, 10.82], [14.482, 1.644, 14.262], [10.64, 1.0, 0.873], [1.129, 4.919, 13.242], [1.529, 1.375, 11.164], [7.661, 9.693, 1.441], [0.003, 9.019, 5.429], [5.704, 6.581, 0.466], [12.55, 14.674, 12.148], [13.933, 2.298, 3.271]]}}, "structure_as_vasp_had_left_it": {"cubic_cell_side_angstrom": 14.963, "positions_angstrom": {"Ge": [[14.723, 8.554, 14.273], [10.322, 11.817, 6.542], [13.953, 7.387, 7.228], [1.873, 12.107, 5.541], [5.47, 10.454, 10.666], [0.034, 2.63, 5.676], [1.845, 7.241, 14.297], [6.181, 2.984, 5.23], [7.962, 14.159, 9.976], [7.104, 12.427, 13.634], [9.106, 5.149, 11.622], [4.171, 8.583, 2.168], [12.553, 9.02, 8.503]], "Sb": [[6.245, 8.913, 6.728], [7.164, 1.847, 9.906], [2.702, 5.842, 7.221], [10.898, 5.588, 9.635], [3.438, 11.899, 11.743], [4.272, 4.113, 1.131], [7.339, 9.811, 12.44], [1.735, 4.543, 4.822], [8.924, 13.634, 2.974], [10.915, 8.171, 0.124], [7.05, 3.295, 2.71], [12.701, 12.096, 5.343], [9.073, 11.922, 0.556], [7.506, 6.265, 3.106], [1.099, 0.317, 6.646], [8.71, 6.811, 13.758], [11.452, 14.371, 4.106], [8.997, 13.869, 12.378], [14.119, 10.267, 12.321], [13.071, 5.027, 1.273], [10.996, 12.266, 11.066], [14.913, 14.006, 10.632], [13.117, 14.794, 1.743], [9.153, 3.222, 8.341], [11.561, 10.599, 3.138], [11.432, 10.728, 13.756], [8.144, 7.556, 8.592], [0.562, 6.282, 9.079], [3.561, 2.304, 5.242], [8.918, 10.071, 10.107], [14.639, 3.554, 9.055], [0.175, 9.768, 1.636], [8.949, 2.435, 12.201], [13.155, 11.864, 0.79], [5.118, 12.211, 3.324], [9.014, 9.386, 3.894], [0.69, 3.569, 1.069], [5.307, 3.357, 13.509], [13.254, 8.284, 3.253], [3.594, 5.067, 11.837], [4.237, 7.627, 13.116], [3.037, 0.998, 8.772], [12.71, 3.325, 6.94], [4.063, 0.739, 13.67], [9.844, 3.059, 3.746], [1.982, 9.796, 8.532], [4.52, 8.46, 9.043], [12.95, 6.637, 13.813], [8.062, 11.864, 5.093], [12.792, 3.998, 11.22], [11.907, 3.117, 14.404], [3.089, 13.005, 1.414], [11.175, 1.733, 10.44], [6.16, 0.241, 2.708], [7.121, 4.837, 6.977], [9.781, 1.372, 6.175]], "Te": [[4.176, 13.573, 5.583], [2.792, 12.489, 9.033], [10.447, 9.177, 6.908], [1.906, 9.194, 11.294], [1.896, 7.02, 1.969], [6.649, 0.343, 14.891], [6.774, 11.981, 8.862], [3.441, 10.082, 4.517], [5.363, 6.728, 5.004], [0.865, 13.025, 3.133], [3.589, 10.42, 0.149], [13.587, 11.35, 8.639], [9.644, 4.992, 0.794], [4.048, 3.669, 8.471], [5.08, 14.4, 11.377], [13.002, 5.708, 5.48], [10.28, 13.736, 8.507], [3.441, 1.315, 2.522], [0.26, 12.5, 13.688], [9.339, 5.481, 5.274], [6.757, 6.003, 10.616], [7.034, 0.634, 6.147], [13.71, 0.176, 8.199], [11.591, 8.218, 10.829], [14.491, 1.637, 14.28], [10.642, 1.004, 0.898], [1.118, 4.917, 13.252], [1.538, 1.387, 11.173], [7.648, 9.693, 1.443], [0.015, 9.026, 5.425], [5.696, 6.562, 0.466], [12.56, 14.688, 12.156], [13.938, 2.309, 3.282]]}}, "notes_on_the_results": {"why_null": "Values of youngs_modulus_gpa, bulk_modulus_gpa and shear_modulus_gpa that aren't known to be sound are left out."}, "run_times": ["melt and quench on a learned NEP in LAMMPS, and an anneal on PET-MAD-S 1.6, 6 runs (98 to 102 atoms): 704 to 917 s each on 4 vCPUs (Intel Xeon).", "r²SCAN+rVV10 relaxation in our DFT code, 6 runs (98 to 102 atoms): 71 to 161 s each on 8 vCPUs (AMD EPYC, Intel Xeon).", "r²SCAN optical spectrum and HSE06 levels in our DFT code, 6 runs (98 to 102 atoms): 114 to 186 s each on 16 vCPUs (AMD EPYC)."]}